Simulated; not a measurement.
{"molecule": "AlMeEt", "what": "The cross section and rate for the ionisation of ethyl(methyl)aluminium by electrons, with its polarisability, in the gas", "formula": "C3H8Al", "ligands": {"Me": "methyl", "Et": "ethyl"}, "about": "Each species is calculated as one molecule in vacuum, in its lowest form found. Molecules are chosen to fill series, and some have never been made.", "series": ["The ions of MMeEt, in the gas", "The ions of AlEtX, in the gas", "The ions of AlMeX, in the gas", "The ions of AlMeₙEt, in the gas", "The ions of AlMe₂₋ₙEtₙ, in the gas"], "method": {"structure": "The lowest form found of the neutral, a doublet, from starts that the learned potential OrbMol-v2 proposed. It was relaxed in ωB97X-D3(BJ), in PySCF.", "cross_section": "The binary-encounter-Bethe (BEB) model of Kim and Rudd (Phys. Rev. A 50, 3954), a formula with no fitted constant, on the binding and kinetic energies of Hartree–Fock orbitals from PySCF 2.15.1. Those are in def2-TZVP. The level with the largest share (97%) of the orbital that ωB97X-D3(BJ)'s ion lacks is moved to ωB97M-V's vertical ionisation energy, as is any that lies above that, and the others keep Hartree–Fock's energies, which are often too deep. The rates depend strongly on those levels, so they're rougher than the peak. It's the total over all the ions that a collision gives, but leaves out excitation followed by autoionisation. Orbitals of like energies are listed together. Atoms beyond Ne have that basis uncontracted, and SBKJC core potentials, after Huo and Kim (Chem. Phys. Lett. 319, 576). Ionisation from those cores is left out.", "on_G₀W₀'s_levels": "The same sum, on ωB97X-D3(BJ)'s orbitals in that basis, with their binding energies from PySCF's G₀W₀ (density-fitted, by analytic continuation), and with no level moved. Each estimates a band of the photoelectron spectrum, without spin–orbit coupling, though beyond about 20 eV a real band often breaks up into satellites. Levels that DFT puts deeper than 40 eV only keep DFT's energies, and are marked so. A level's make-up is Löwdin's, in the free atoms' orbitals. Each spin has levels of its own, which only roughly stand for the ion's multiplets.", "dipole_and_polarisability": "ωB97M-V without its VV10 term, in PySCF, with all electrons in x2c-TZVPPall and diffuse functions. The polarisability is the electronic part alone, from the dipole in small static fields."}, "checks_against_measurements": ["On 13 measured peak cross sections of main-group molecules (etchants, CO2 and halides of Si, Ga, Ge and Sn), BEB on Hartree–Fock's levels is off by a mean of 1.54 Å² (20.6%), and it misses the limits that were set beforehand (20% in values, 50% in their differences, and 85% of those with the right sign). Its mean signed error is -9.8%, and its largest is 3.71 Å². Its differences between related molecules are 38% off, and 10 of the 11 that are clearly not zero have the right sign. On those 13, BEB on G₀W₀'s levels is off by 22.7%, and misses the limits too. On 7 more (alcohols, oxides of nitrogen and C2H2), which are too few to judge, the two are off by 12.5% and 20.6%, or 16.1% and 19.5% with a rough value for SiMe4.", "The rates, and the cross sections away from the peak, aren't checked.", "On 240 measured photoelectron bands up to 20 eV, of 50 small closed-shell molecules with no metal (matched in order), G₀W₀ is off by a mean of 0.24 eV (1.6%) and at most 1.0 eV, which passes the limit of 3% that was set beforehand. On 58 measured first bands of closed shells, many with heavy atoms, G₀W₀ is off by a mean of 0.15 eV (1.3%) and at most 0.5 eV, which passes the limit of 3% that was set beforehand. Radicals' aren't checked.", "On 16 measured polarisabilities (of hydrides, halides, three metallocenes and OsO4), ωB97M-V is off by a mean of 0.31 Å³ (3.6%), which passes the limit of 6% that was set beforehand, as do its trends. It had no case like this one, so this counts as unchecked."], "vertical_ionisation_energy_eV": {"ωB97M-V": 6.77, "PBE0-D3(BJ)": 6.95, "r²SCAN-D4": 6.98, "B2GP-PLYP-D3(BJ)": 6.87, "CCSD(T)": 6.91}, "Hartree–Fock_orbitals_[binding_eV,kinetic_eV,electrons]": [[7.5, 14.4, 1, "moved to the ionisation energy"], [10.0, 27.5, 1], [10.6, 28.5, 1], [12.4, 21.6, 1], [13.1, 23.3, 1], [13.1, 27.4, 2], [13.8, 29.5, 2], [14.6, 24.9, 4], [15.5, 23.5, 2], [16.0, 23.7, 2], [22.4, 32.8, 2], [24.8, 31.9, 2], [27.2, 34.0, 2], [304.7, 435.9, 6]], "BEB_cross_section_Å²": {"8 eV": 0.333, "10 eV": 0.839, "12 eV": 1.47, "15 eV": 2.74, "20 eV": 5.66, "30 eV": 9.42, "50 eV": 12.1, "70 eV": 12.4, "100 eV": 11.7, "200 eV": 8.89, "500 eV": 5.05, "1000 eV": 3.02}, "its_peak": {"eV": 64, "Å²": 12.4}, "BEB_rate_coefficient_for_Maxwellian_electrons_m³_per_s": {"kT = 2 eV": {"value": 1e-15, "with_the_methods'_highest_and_lowest_ionisation_energies": [8.8e-16, 1e-15]}, "kT = 3 eV": {"value": 5e-15, "with_the_methods'_highest_and_lowest_ionisation_energies": [4.6e-15, 5e-15]}, "kT = 5 eV": {"value": 2.3e-14, "with_the_methods'_highest_and_lowest_ionisation_energies": [2.2e-14, 2.3e-14]}, "kT = 10 eV": {"value": 1e-13, "with_the_methods'_highest_and_lowest_ionisation_energies": [9.8e-14, 1e-13]}}, "on_G₀W₀'s_levels": {"G₀W₀_levels_[binding_eV,kinetic_eV,electrons,make-up]": [[7.2, 15.4, 1, "47% Al 3p, 26% Al 3s"], [9.5, 28.4, 1, "72% C 2p"], [10.0, 29.1, 1, "73% C 2p"], [11.9, 22.4, 1, "61% C 2p, 21% Al 3s"], [12.4, 24.3, 1, "59% C 2p, 20% H 1s"], [12.5, 28.1, 2, "52% C 2p, 47% H 1s"], [13.0, 29.3, 2, "74% C 2p"], [13.9, 25.4, 4, "60% C 2p, 36% H 1s"], [14.6, 23.5, 2, "66% C 2p, 25% H 1s"], [15.1, 24.1, 2, "64% C 2p, 31% H 1s"], [20.0, 33.6, 2, "38% C 2s, 36% H 1s"], [21.9, 32.6, 2, "51% C 2s, 39% H 1s"], [23.8, 34.8, 2, "60% C 2s, 29% H 1s"], [278.8, 435.5, 6, "99% C 1s", "DFT's"]], "BEB_cross_section_Å²": {"8 eV": 0.168, "10 eV": 0.64, "12 eV": 1.31, "15 eV": 2.92, "20 eV": 6.14, "30 eV": 10.3, "50 eV": 13.1, "70 eV": 13.3, "100 eV": 12.5, "200 eV": 9.5, "500 eV": 5.38, "1000 eV": 3.21}, "its_peak": {"eV": 64, "Å²": 13.4}, "BEB_rate_coefficient_for_Maxwellian_electrons_m³_per_s": {"kT = 2 eV": 8.2e-16, "kT = 3 eV": 4.7e-15, "kT = 5 eV": 2.4e-14, "kT = 10 eV": 1.1e-13}, "agreement": "Its first level, at 7.23 eV, is 7% above ωB97M-V's vertical ionisation energy. Its peak is 8% above that on Hartree–Fock's levels, and its rate at kT = 3 eV is 6% below theirs."}, "in_ωB97M-V": {"dipole_moment_D": 0.32, "mean_polarisability_Å³": 12.4}, "atoms_in_ωB97X-D3(BJ)_Å": "Al 0.000 0.000 0.000; C 1.791 -0.380 -0.734; H 2.510 -0.481 0.088; H 1.848 -1.281 -1.348; H 2.122 0.469 -1.345; C -1.532 1.948 1.736; C -0.161 1.607 1.142; H -1.505 2.854 2.350; H -2.277 2.107 0.951; H -1.906 1.136 2.367; H 0.214 2.444 0.536; H 0.583 1.482 1.943", "run_times": ["ωB97X-D3(BJ) relaxations of a neutral species, with its vibrations, and its single points in four functionals and with spin–orbit coupling, and its ions at that structure, its Hartree–Fock orbitals and its dipole in small fields, in PySCF (12 atoms): 606 s on 4 vCPUs (Intel Xeon).", "ωB97X-D3(BJ) single points of a neutral and its cation, with the neutral's Hartree–Fock orbitals and G0W0 levels, in PySCF (12 atoms): 41 s on 4 vCPUs (AMD EPYC)."]}